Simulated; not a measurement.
{"formula": "VW4Mo", "space_group": "P-3m1", "property": "optical response and colour of a metal", "method": {"name": "r²SCAN", "program": "dft", "known_error": "In our tests on 21 metals, its reflectance near 633 nm missed the measured one by 4 percentage points in the median, but by 19 to 28 in copper, TiN and AuAl₂, and in an earlier test by 38 in VN."}, "notes": ["The spectrum is that of independent particles, without local fields or spin–orbit coupling. The free electrons' damping isn't calculated, but taken as 0.1 eV. The transitions between bands are smeared by 0.1 eV, and their lifetimes, which would smooth peaks and dips, are left out.", "A reflectance is a flat surface's at normal incidence, and the colour is that of its mirror reflection in daylight. They and ε are means over polarisations. The film is free-standing and has that mean ε, and the sunlight is AM1.5G. The sphere is far smaller than the wavelength, and a value for a range is a mean over photon energy.", "The lowest plasmon is taken as the first energy at which ε₁ rises through zero with an ε₂ under 2, or under 5 if that zero is sharp. The strongest peak of energy loss can lie far higher. Over 8 eV ε₁ often grazes zero, so the plasmon can be many eV wide, and another zero could have counted. Its energy hasn't been tested against measurement."], "structure": {"cell": {"a": 4.436, "c": 5.43}, "sites": [["V", "1a", 0, 0, 0], ["W", "2d", "1/3", "2/3", 0.1629], ["W", "2d", "1/3", "2/3", 0.6682], ["Mo", "1b", 0, 0, 0.5]], "relaxed_in": "r²SCAN", "starting_structure": "a calculated one from the Alexandria database"}, "values": {"unscreened_plasma_energy_of_free_electrons_eV": 6.83, "least_unscreened_plasma_energy_over_polarisations_eV": 6.44, "polarisation_of_plasmon_and_onset": "none, as they are those of the mean ε", "lowest_plasmon_eV": 15.91, "interband_onset_eV": null, "reflectance_percent": {"450 nm": 54, "550 nm": 55, "633 nm": 58, "650 nm": 59}, "permittivity_at_633_nm": {"ε1": -0.65, "ε2": 25}, "interband_ε2": {"0.5 eV": 33, "0.75 eV": 22, "1 eV": 34, "1.25 eV": 35, "1.5 eV": 32, "2 eV": 24, "3 eV": 21, "5 eV": 25}, "plasmonic_quality_−ε1/ε2_at_633_nm": 0.03, "colour_CIELAB": {"L*": 79, "a*": 2, "b*": 1, "C*": 2}, "sunlight_absorbed_by_an_opaque_piece_percent": 37, "daylight_through_a_10_nm_film_percent": 18, "width_of_hyperbolic_range_eV": 0.0, "absorption_of_a_small_sphere_in_water_um2_per_um3": {"400 to 700 nm": 11, "700 to 1350 nm": 4.2}, "mean_interband_ε2_from_800_to_2500_nm": 30}, "ground_state": {"method": "r²SCAN", "program": "dft", "energy_above_hull_meV_per_atom": 1, "magnetic_order": "none"}, "notes_on_the_results": {"notes": ["The free electrons' plasma energy is 6.83 eV (7.0 across c and 6.4 along c). The mean ε₁ first rises through zero at 2.02 eV, but with an ε₂ of 25 that is too damped to count as a plasmon. The lowest zero that is sharp, or has little loss, is the plasmon at 15.91 eV.", "Up to 8 eV, the mean ε₂ of the transitions between bands has local peaks of 36 at 1.2 eV and 25 at 5.0 eV. It is already over 1 at 0.3 eV, the lowest energy that is looked at, so no onset is given. A clear window, in which it stays under 1 just above the plasmon, is looked for only where the plasmon lies under 5 eV.", "The absorption of a small sphere of it in water has no strong, clear peak between 0.5 and 5 eV. The sphere's plasmon needs ε₁ near −3.5 and a small ε₂.", "From 1.98 eV to 2.10 eV, ε₁ is negative for one polarisation and positive for another, and that is the widest of several such stretches. But to count as hyperbolic it has to be larger in size than ε₂ in both, and no such range is 0.05 eV wide. Within that stretch it comes nearest at 2.04 eV, where ε is 0.70 + 24i across c and −0.70 + 25i along c."]}, "run_times": {"this_property": ["r²SCAN single point with independent-particle optics (6 atoms, 800 k-points, 102 bands, k·p interpolation between the k-points): 1.7 min on 4 vCPUs (AMD EPYC)."]}}